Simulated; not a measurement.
{"formula": "Ba2LaNpO6", "space_group": "P2_1/c", "property": "altermagnetism and spin splitting", "method": {"name": "r²SCAN+U (U = 1 eV on Np)", "program": "dft", "known_error": "Its classing of a given order agreed with a second analysis for all 137 antiferromagnets in our tests, so it is as sure as the calculated order and structure."}, "notes": ["The values leave out spin–orbit coupling.", "The remaining notes are on the crystal's structure and ground state.", "The moments on neptunium are the spins alone, without the orbital moment, which opposes the spin and is usually as large or larger. The real moments on neptunium, and their order, may be quite different, or they may vanish.", "With spin–orbit coupling a gap in r²SCAN+U is usually too narrow, so it needn't be nearer the real one than the gap without.", "r²SCAN+U can choose the wrong magnetic order, or give one to a crystal that really has none."], "caution": "The crystal's structure or ground state is in some doubt; see the notes after the results.", "structure": {"cell": {"a": 6.282, "b": 6.283, "c": 10.823, "beta": 124.98}, "sites": [["Ba", "4e", 0.2565, 0.0285, 0.7501], ["La", "2a", 0, 0, 0], ["Np", "2d", 0.5, 0, 0.5], ["O", "4e", 0.1778, 0.0248, 0.2642], ["O", "4e", 0.2717, 0.6993, 0.0418], ["O", "4e", 0.3473, 0.2282, 0.0474]], "relaxed_in": "r²SCAN+U (U = 1 eV on Np)", "starting_structure": "a calculated one from the Alexandria database"}, "values": {"is_altermagnet": false, "largest_spin_moment_within_a_sphere_μB": 1.85, "best_other_order_less_best_altermagnet_meV_per_magnetic_atom": -0.6}, "ground_state": {"method": "r²SCAN+U", "program": "dft", "energy_above_hull_meV_per_atom": 0, "magnetic_order": "antiferromagnetic"}, "notes_on_the_results": {"notes": ["In the calculated order, spins are opposed in all of the Np–Np pairs at 6.26 Å and in 1/4 at 6.29 Å. The real crystal's pattern can be another.", "It isn't an altermagnet, since a translation takes one spin's atoms to the other's, which makes the two spins' bands the same at every k-point. Of the orders that were searched, the best altermagnet lies 0.6 meV per Np higher. That compares the best order of each sort on the structure and k-points of the search's rougher runs, and so leaves out what each gains by relaxing.", "The remaining notes are on the crystal's structure and ground state.", "The ground state's band edges weren't searched for again with spin–orbit coupling, so its gap with that may be too wide."]}}